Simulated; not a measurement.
{"formula": "LiGaSiO4", "space_group": "Pna2_1", "property": "effective masses", "method": {"name": "r²SCAN without spin–orbit coupling or phonons, as the bare bands' conductivity masses, averaged over each edge's carriers at 300 K", "program": "The DFT code and BoltzTraP2 26.3.1", "known_error": "We have no test on bands as narrow as its holes', whose masses depend strongly on the functional, and whose real carriers often hop as small polarons, while in our tests the electrons' masses of 12 semiconductors were 8% off HSE06's."}, "notes": ["A carrier's mass is the harmonic mean over directions.", "The distance to the next band is the least at one k-point, among the states within 0.1 eV of the edge.", "Coordinates of k are in the reciprocal axes of the conventional cell.", "The remaining notes are on the crystal's structure and ground state.", "The gap in r²SCAN is typically 20 to 30% too narrow, by our tests."], "structure": {"cell": {"a": 10.106, "b": 6.632, "c": 4.965}, "sites": [["Li", "4a", 0.1486, 0.0096, 0], ["Ga", "4a", 0.1702, 0.5103, 0.0036], ["Si", "4a", 0.0925, 0.2701, 0.5047], ["O", "4a", 0.0651, 0.7333, 0.9389], ["O", "4a", 0.1194, 0.2796, 0.8285], ["O", "4a", 0.1592, 0.0627, 0.3914], ["O", "4a", 0.1682, 0.4613, 0.3678]], "relaxed_in": "r²SCAN", "starting_structure": "a calculated one from the Materials Cloud three-dimensional crystals database, as copied in the data set Massive Atomic Diversity"}, "values": {"electron_mass_mₑ": 0.49, "electron_masses_by_direction_mₑ": {"along a": 0.46, "along c": 0.5, "along b": 0.52}, "electron_density_of_states_mass_mₑ": 0.48, "effective_density_of_conduction_states_at_300_K_per_cm3": 8.5e+18, "conduction_bottom_at": "Γ", "distance_to_the_next_conduction_band_eV": 1.49, "hole_mass_mₑ": 15, "hole_masses_by_direction_mₑ": {"along c": 13, "along b": 14, "along a": 18}, "hole_density_of_states_mass_mₑ": 21, "effective_density_of_valence_states_at_300_K_per_cm3": 2.5e+21, "valence_top_at": "near k = (0.44, 0.5, 0.43)", "distance_to_the_next_valence_band_eV": 0.0}, "ground_state": {"method": "r²SCAN", "program": "dft", "energy_above_hull_meV_per_atom": 25, "magnetic_order": "none"}, "notes_on_the_results": {"notes": ["The remaining notes are on the crystal's structure and ground state.", "The crystal lies 25 meV per atom above another structure of this formula, a measured one (COD 8104244) in space group R3."]}, "run_times": {"this_property": ["r²SCAN single point with band energies, 5 runs (28 atoms, 36 k-points): from 17 s (bands at 40 k-points) to 56 s (bands at 320 k-points) on 16 vCPUs (AMD EPYC), summing to 3.2 min.", "r²SCAN single point with band energies, 2 runs (28 atoms, 36 k-points): 20 s (bands at 4 k-points) and 20 s (bands at 1 k-point) on 4 vCPUs (AMD EPYC).", "BoltzTraP2, band interpolation and Boltzmann transport (28 atoms, 9 bands, 418 irreducible k-points): 17 s on 4 vCPUs (AMD EPYC).", "Together these used 54 vCPU-minutes."]}}